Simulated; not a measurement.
{"formula": "GdCl4", "space_group": "C2/m", "property": "refractive index and optical absorption", "method": {"name": "r²SCAN+rVV10 by independent particles, moved to HSE06's gap, without excitons, local fields, phonons or spin–orbit coupling", "program": "dft", "known_error": "We have no test on magnets, and in our tests on 54 other crystals with direct gaps over 1.2 eV, it missed the refractive index measured below the gap by 3% on average."}, "notes": ["In a magnet one shift for all transitions is crude, and those within an ion's own shell, which colour many such crystals, are missing. Local fields would lower the index and the absorption most for light polarised perpendicular to its layers. In our tests on four layered semiconductors, that index less the one within the layers was 0.2 to 0.6 too high, so a large birefringence may be half the real one, and a small one many times too small or of the wrong sign. r²SCAN+rVV10 misplaces the f levels of Gd, so the transitions from or to them are unreliable.", "The onsets rest on HSE06's gap, which is too narrow in such halides, and leave out excitons, which lower a real edge and so take back part of that error. In our tests on five, that gap lay from 1.5 eV under the measured edge of absorption to 0.3 above it.", "Coordinates of k are in the reciprocal axes of the conventional cell.", "The remaining notes are on the crystal's structure and ground state.", "The gap of a halide in r²SCAN+rVV10 is typically 25 to 35% too narrow, by our tests.", "r²SCAN+rVV10 can choose the wrong magnetic order, or give one to a crystal that really has none."], "caution": "The crystal's structure or ground state is in some doubt; see the notes after the results.", "values": {"refractive_index_at_long_wavelengths": 1.72, "electronic_permittivity": 2.96, "refractive_index_at_589_nm": 1.75, "refractive_index_at_589_nm_by_polarisation": {"along b": 1.69, "at 40° from c": 1.7, "at 30° from a": 1.85}, "birefringence_at_long_wavelengths": 0.153, "birefringence_at_589_nm": 0.167, "abbe_number": 39, "onset_of_direct_absorption_at_1_per_μm_eV": 4.77, "onset_above_band_gap_eV": 0.09, "onset_of_direct_absorption_at_10_per_μm_eV": 5.86, "direct_absorption_at_589_nm_per_μm": 0, "efficiency_of_an_ideal_solar_cell_0.5_μm_thick_by_direct_absorption_percent": 0.0}, "structure": {"cell": {"a": 7.242, "b": 12.464, "c": 6.887, "beta": 99.69}, "sites": [["Gd", "4g", 0, 0.1697, 0], ["Cl", "4i", 0.0556, 0, 0.7748], ["Cl", "4i", 0.3911, 0, 0.5731], ["Cl", "8j", 0.1816, 0.2826, 0.7597]], "relaxed_in": "r²SCAN+rVV10", "starting_structure": "a calculated one from the Open Quantum Materials Database"}, "ground_state": {"method": "r²SCAN+rVV10", "program": "dft", "energy_above_hull_meV_per_atom": 81, "magnetic_order": "antiferromagnetic"}, "notes_on_the_results": {"notes": ["Every transition is moved up by 1.49 eV, which makes the least direct gap 4.70 eV, as in HSE06. That is also its band gap, to within 0.02 eV.", "The transition across r²SCAN+rVV10's least direct gap, at the zone-boundary point k = (0, 0, 0.5), is forbidden or nearly so: its Kane energy 2|p|²/m is under 0.01 eV. The first transition at that point whose mean Kane energy is 1 eV or more lies 2.72 eV higher.", "The polarisations' onsets lie close together: their spread, from where one reaches 1 per μm to where all do, is 0.04 eV.", "Up to 12 eV, the mean ε₂, smoothed by 0.1 eV, has peaks of 2.5 at 6.4 eV, 3.7 at 7.7 eV, 2.8 at 8.5 eV and 5.3 at 10.1 eV.", "The remaining notes are on the crystal's structure and ground state.", "The crystal's relaxation moved far from the starting structure."]}, "run_times": {"this_property": ["HSE06 single point with band energies (10 atoms, 3×3×3 k-mesh, bands at 7 k-points, spin-polarised): 34 s on 16 vCPUs (AMD EPYC).", "r²SCAN+rVV10 single point with independent-particle optics (10 atoms, 128 k-points, 64-point k-mesh for the optics, 124 bands, k·p interpolation between the k-points, spin-polarised): 46 s on 16 vCPUs (AMD EPYC).", "r²SCAN+rVV10 single point with independent-particle optics (10 atoms, 128 k-points, 1 k-point for the optics, 47 empty bands, spin-polarised): 82 s on 16 vCPUs (AMD EPYC).", "Together these used 43 vCPU-minutes."]}}